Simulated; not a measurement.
{"formula": "Cs2Tl2Se3", "space_group": "C2/m", "property": "band gap", "method": {"name": "HSE06, without phonons or spin–orbit coupling, but for the values that name the coupling", "program": "dft", "known_error": "In our tests on 27 semiconductors to which it gave under 1 eV, HSE06 missed the measured gap by 0.2 eV on average."}, "notes": ["HSE06's band edges were sought on its k-mesh, at points where the ground state's bands lie at or near their edges, and where its own levels pointed to a narrower gap. So a place that symmetry doesn't fix is usually taken from those bands, and is only rough.", "The change that spin–orbit coupling makes to the gap is from HSE06 made self-consistent with it.", "Coordinates of k are in the reciprocal axes of the conventional cell."], "caution": "The crystal's structure or ground state is in some doubt; see the notes after the results.", "structure": {"cell": {"a": 15.555, "b": 4.451, "c": 9.316, "beta": 123.54}, "sites": [["Cs", "4i", 0.4516, 0, 0.2459], ["Tl", "4i", 0.1941, 0, 0.2968], ["Se", "2a", 0, 0, 0], ["Se", "4i", 0.164, 0, 0.584]], "relaxed_in": "r²SCAN+rVV10", "starting_structure": "a calculated one from the Alexandria database"}, "values": {"band_gap_eV": 0.61, "gap_type": "indirect", "valence_top_at": "near k = (0.04, 0.23, 0.47)", "conduction_bottom_at": "near k = (0.25, 0, 0.08)", "least_direct_gap_eV": 0.87, "least_direct_gap_at": "near k = (0.37, 0, 0.05)", "band_gap_with_spin_orbit_eV": 0.59, "least_direct_gap_with_spin_orbit_eV": 0.83}, "ground_state": {"method": "r²SCAN+rVV10", "program": "dft", "energy_above_hull_meV_per_atom": 52, "band_gap_eV": 0.42, "band_gap_with_spin_orbit_eV": 0.4, "magnetic_order": "none"}, "notes_on_the_results": {"notes": ["The remaining notes are on the crystal's structure and ground state.", "The crystal's relaxation moved far from the starting structure."]}, "run_times": {"this_property": ["HSE06 single point with band energies, 2 runs (7 atoms): 16 s (24 k-points, bands at 3 k-points) and 22 s (60 k-points, bands at 6 k-points) on 16 vCPUs (Intel Xeon).", "HSE06+SOC single point with band energies (7 atoms, 24 k-points, bands at 3 k-points): 1.9 min on 16 vCPUs (Intel Xeon).", "Together these used 41 vCPU-minutes."]}}